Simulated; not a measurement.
{"material": "Re(0001) on HfSiO₄(100) (zircon structure)", "family": "metal films on oxides and halides", "design": {"metal": "Re(0001)", "substrate": "HfSiO4(100)"}, "interface": "Re(0001) on HfSiO₄(100) (zircon structure)", "metal_structure": "hcp", "model": "A clean film on a clean face, at 0 K. It is strained to a common cell with at least six of its atoms to a layer, and never to a smaller one or a multiple of that, even where the two lattices match, so it usually meets the face at many different sites. The work of adhesion is the work to part them, or twice the metal's surface energy if that is less. The contact angle follows from it by the Young–Dupré equation.", "method": "r²SCAN+rVV10 with PAW at 450 eV, in the DFT code. The learned potential PET-MAD searched for the face's reconstruction and the film's placing, and DFT relaxed the lowest that it found, with the ceramic's lower half held and the film's outer layers rigid. There is no dipole correction. Each material's crystal and surface energy, and an insulator's band edges, were calculated once beforehand, and aren't among this design's timed runs.", "check_against_measurements": {"summary": "The work of adhesion was compared with published wetting, mostly read at second hand (Harding 1970, Ogino 1973, Li 1992, Gladkikh 2015, and others). Nearly all is of liquid drops, whose works were divided by 0.78, the median ratio of the liquids' measured tensions to the calculated surface energies. On 46 pairs, changes were 0.73 J/m² off, against 0.84 for predicting none, but changes of substrate alone were no better than predicting none, and Fe, Co and Ni on silica came out about 1 J/m² too low. So the least change is supported only for a change of metal. A single contact angle, fitted to all pairs, does better, at 0.60. Pairs that reacted in the laboratory were left out, though some are allowed here, such as Ti on MgO. The angle was not scored, and the height and the barrier are unchecked. Three pairs that were found later, on Y₂O₃ and BaTiO₃, were missed by 0.4 to 0.6 J/m², and leave those figures nearly as they are. Only 16 of the listed crystals were compared, so the rest are unchecked, as are films of Sb, Bi and compounds.", "properties": {"work of adhesion": {"bar": "missed, with an error in a change of 0.73 J/m² where at most 0.45 was allowed, and 73% of signs right where 80% were needed", "least_change_taken_as_resolved": "0.8 J/m²"}}, "failed": {"a work of adhesion's change between two substrates": "an error in a change of 0.68 J/m², against a bar of 0.45 and 0.60 for predicting no change"}}, "warnings": ["To fit the cell, the film is strained by over 7% in one direction, far more than a thick film would hold. The work to part is that strained film's, while the metal's surface energy, which sets the contact angle and caps the work of adhesion, is the unstrained one."], "work_of_adhesion_J_per_m2": 1.12, "work_to_part_J_per_m2": 1.12, "work_to_part_before_sides_relax_J_per_m2": 1.58, "work_to_part_by_PET_MAD_J_per_m2": 0.71, "given_back_as_sides_relax_J_per_m2": {"film": 0.11, "ceramic": 0.35}, "contact_angle_degrees": 131, "metal_surface_energy_J_per_m2": 3.21, "ceramic_surface_energy_mean_of_both_faces_J_per_m2": 1.37, "first_layer_above_highest_ceramic_atom_angstrom": 2.08, "first_layer_to_nearest_ceramic_atom": {"Re–O": {"least_angstrom": 2.12, "mean_angstrom": 2.8, "film_atoms": 12, "film_atoms_near_the_least": 4, "near_means_within_angstrom": 0.35}, "Re–Hf": {"least_angstrom": 3.21, "mean_angstrom": 3.71, "film_atoms": 12, "film_atoms_near_the_least": 4, "near_means_within_angstrom": 0.35}, "Re–Si": {"least_angstrom": 3.31, "mean_angstrom": 3.73, "film_atoms": 12, "film_atoms_near_the_least": 7, "near_means_within_angstrom": 0.35}}, "in_the_top_angstrom_of_a_cell_of_the_bare_face": "2 O", "area_angstrom2": 78.3, "film_principal_strains": [0.0834, -0.0817], "angle_as_laid_between_film_shortest_in_plane_bond_and_face_shortest_repeat_degrees": 0.0, "k_mesh": [4, 2, 1], "electron_barrier_with_HSE06_edges_eV": 2.81, "ceramic_HSE06_gap_on_its_mesh_eV": 7.3, "barrier_range_over_the_middle_atoms_eV": 0.49, "barrier_definition": "The bulk's HSE06 conduction edge, lined up on the electrostatic potential at the slab's middle atoms, less the slab's r²SCAN+rVV10 Fermi level. The range is the span of those atoms' line-ups. That span is between single sites of a thin, relaxed slab, and isn't the mean's error. In 173 test designs the innermost atoms alone moved the mean by at most about 0.25 eV.", "bulk_HSE06_and_r2SCAN_edges_seconds_on_16_CPUs": 36, "structure_relaxed_by_PET_MAD": {"cell_angstrom": [[5.964, 0.0, 0.0], [0.0, 13.133, 0.0], [0.0, 0.0, 28.643]], "elements": ["O", "O", "O", "O", "Hf", "Hf", "Si", "Si", "O", "O", "O", "O", "Hf", "Hf", "Si", "Si", "O", "O", "O", "O", "O", "O", "O", "O", "O", "O", "O", "O", "Hf", "Hf", "Si", "Si", "O", "O", "O", "O", "Hf", "Hf", "Si", "Si", "O", "O", "O", "O", "O", "O", "O", "O", "O", "O", "O", "O", "Hf", "Hf", "O", "O", "Si", "Si", "O", "O", "Hf", "Hf", "Si", "Si", "O", "O", "O", "O", "O", "O", "O", "O", "Re", "Re", "Re", "Re", "Re", "Re", "Re", "Re", "Re", "Re", "Re", "Re", "Re", "Re", "Re", "Re", "Re", "Re", "Re", "Re", "Re", "Re", "Re", "Re", "Re", "Re", "Re", "Re", "Re", "Re", "Re", "Re", "Re", "Re", "Re", "Re", "Re", "Re", "Re", "Re", "Re", "Re", "Re", "Re", "Re", "Re", "Re", "Re"], "positions_angstrom": [[2.48, 1.641, 5.5], [2.48, 8.208, 5.5], [3.483, 4.925, 5.5], [3.483, 11.491, 5.5], [5.156, 4.925, 6.723], [5.156, 11.491, 6.723], [3.689, 1.642, 6.557], [3.689, 8.208, 6.557], [4.838, 2.825, 6.553], [4.838, 9.391, 6.553], [4.838, 0.458, 6.553], [4.838, 7.025, 6.553], [0.808, 1.642, 6.723], [0.808, 8.208, 6.723], [2.274, 4.925, 6.557], [2.274, 11.491, 6.557], [1.126, 6.108, 6.553], [1.126, 12.674, 6.553], [1.126, 3.742, 6.553], [1.126, 10.308, 6.553], [2.705, 1.642, 7.901], [2.705, 8.208, 7.901], [3.259, 4.925, 7.901], [3.259, 11.492, 7.901], [5.618, 4.925, 8.747], [5.618, 11.492, 8.747], [0.346, 1.642, 8.747], [0.346, 8.208, 8.747], [2.237, 1.642, 9.956], [2.237, 8.208, 9.956], [0.746, 4.925, 9.956], [0.746, 11.492, 9.956], [1.82, 6.139, 9.956], [1.82, 12.706, 9.956], [1.82, 3.711, 9.956], [1.82, 10.277, 9.956], [3.728, 4.925, 9.956], [3.728, 11.492, 9.956], [5.219, 1.642, 9.956], [5.219, 8.208, 9.956], [4.144, 2.856, 9.956], [4.144, 9.423, 9.956], [4.144, 0.427, 9.956], [4.144, 6.994, 9.956], [5.639, 4.925, 11.198], [5.651, 11.494, 11.194], [0.312, 1.643, 11.205], [0.314, 8.205, 11.199], [2.662, 1.647, 12.055], [2.656, 8.192, 12.049], [3.289, 4.925, 12.038], [3.339, 11.501, 12.022], [5.155, 4.924, 13.266], [5.275, 11.487, 13.245], [4.762, 2.842, 13.347], [4.84, 9.414, 13.276], [3.714, 1.602, 13.288], [3.705, 8.242, 13.283], [4.852, 0.433, 13.302], [4.765, 7.012, 13.344], [0.742, 1.624, 13.248], [0.732, 8.223, 13.233], [2.174, 4.926, 13.219], [2.287, 11.484, 13.248], [1.105, 6.146, 13.232], [1.181, 12.679, 13.258], [1.108, 3.703, 13.248], [1.181, 10.29, 13.225], [2.579, 1.471, 14.444], [2.568, 8.371, 14.44], [3.246, 4.938, 14.42], [3.458, 11.479, 14.375], [5.609, 9.35, 16.436], [8.496, 9.245, 16.44], [7.013, 11.535, 16.546], [3.957, 11.488, 16.409], [5.538, 13.696, 16.426], [8.52, 13.781, 16.429], [6.983, 15.958, 16.578], [4.136, 15.886, 16.607], [5.578, 18.116, 16.458], [8.642, 18.068, 16.433], [7.049, 20.174, 16.559], [4.146, 20.287, 16.629], [7.051, 9.873, 18.586], [4.047, 9.871, 18.513], [8.564, 12.051, 18.706], [5.531, 12.036, 18.704], [7.028, 14.217, 18.544], [4.063, 14.223, 18.589], [8.543, 16.418, 18.739], [5.556, 16.423, 18.755], [7.063, 18.6, 18.633], [4.052, 18.614, 18.632], [8.528, 20.822, 18.729], [5.591, 20.816, 18.721], [5.559, 9.297, 20.918], [8.542, 9.297, 20.918], [7.05, 11.486, 20.918], [4.068, 11.486, 20.918], [5.559, 13.674, 20.918], [8.542, 13.674, 20.918], [7.05, 15.863, 20.918], [4.068, 15.863, 20.918], [5.559, 18.052, 20.918], [8.542, 18.052, 20.918], [7.05, 20.241, 20.918], [4.068, 20.241, 20.918], [7.05, 10.026, 23.143], [4.068, 10.026, 23.143], [8.541, 12.215, 23.143], [5.559, 12.215, 23.143], [7.05, 14.404, 23.143], [4.068, 14.404, 23.143], [8.541, 16.593, 23.143], [5.559, 16.593, 23.143], [7.05, 18.782, 23.143], [4.068, 18.782, 23.143], [8.541, 20.97, 23.143], [5.559, 20.97, 23.143]]}, "structure_relaxed_by_DFT": {"cell_angstrom": [[5.964, 0.0, 0.0], [0.0, 13.133, 0.0], [0.0, 0.0, 28.643]], "elements": ["O", "O", "O", "O", "Hf", "Hf", "Si", "Si", "O", "O", "O", "O", "Hf", "Hf", "Si", "Si", "O", "O", "O", "O", "O", "O", "O", "O", "O", "O", "O", "O", "Hf", "Hf", "Si", "Si", "O", "O", "O", "O", "Hf", "Hf", "Si", "Si", "O", "O", "O", "O", "O", "O", "O", "O", "O", "O", "O", "O", "Hf", "Hf", "O", "O", "Si", "Si", "O", "O", "Hf", "Hf", "Si", "Si", "O", "O", "O", "O", "O", "O", "O", "O", "Re", "Re", "Re", "Re", "Re", "Re", "Re", "Re", "Re", "Re", "Re", "Re", "Re", "Re", "Re", "Re", "Re", "Re", "Re", "Re", "Re", "Re", "Re", "Re", "Re", "Re", "Re", "Re", "Re", "Re", "Re", "Re", "Re", "Re", "Re", "Re", "Re", "Re", "Re", "Re", "Re", "Re", "Re", "Re", "Re", "Re", "Re", "Re"], "positions_angstrom": [[2.48, 1.641, 5.5], [2.48, 8.208, 5.5], [3.483, 4.925, 5.5], [3.483, 11.491, 5.5], [5.156, 4.925, 6.723], [5.156, 11.491, 6.723], [3.689, 1.642, 6.557], [3.689, 8.208, 6.557], [4.838, 2.825, 6.553], [4.838, 9.391, 6.553], [4.838, 0.458, 6.553], [4.838, 7.025, 6.553], [0.808, 1.642, 6.723], [0.808, 8.208, 6.723], [2.274, 4.925, 6.557], [2.274, 11.491, 6.557], [1.126, 6.108, 6.553], [1.126, 12.674, 6.553], [1.126, 3.742, 6.553], [1.126, 10.308, 6.553], [2.705, 1.642, 7.901], [2.705, 8.208, 7.901], [3.259, 4.925, 7.901], [3.259, 11.492, 7.901], [5.618, 4.925, 8.747], [5.618, 11.492, 8.747], [0.346, 1.642, 8.747], [0.346, 8.208, 8.747], [2.237, 1.642, 9.956], [2.237, 8.208, 9.956], [0.746, 4.925, 9.956], [0.746, 11.492, 9.956], [1.82, 6.139, 9.956], [1.82, 12.706, 9.956], [1.82, 3.711, 9.956], [1.82, 10.277, 9.956], [3.728, 4.925, 9.956], [3.728, 11.492, 9.956], [5.219, 1.642, 9.956], [5.219, 8.208, 9.956], [4.144, 2.856, 9.956], [4.144, 9.423, 9.956], [4.144, 0.427, 9.956], [4.144, 6.994, 9.956], [5.627, 4.924, 11.179], [5.634, 11.493, 11.168], [0.326, 1.637, 11.179], [0.325, 8.21, 11.178], [2.652, 1.638, 12.031], [2.655, 8.197, 12.018], [3.28, 4.92, 12.015], [3.323, 11.495, 11.998], [5.145, 4.916, 13.3], [5.252, 11.488, 13.217], [4.75, 2.838, 13.3], [4.843, 9.412, 13.236], [3.71, 1.595, 13.267], [3.71, 8.239, 13.254], [4.849, 0.429, 13.238], [4.753, 7.001, 13.295], [0.742, 1.623, 13.239], [0.736, 8.214, 13.225], [2.164, 4.919, 13.197], [2.273, 11.483, 13.235], [1.104, 6.148, 13.204], [1.166, 12.676, 13.238], [1.104, 3.691, 13.212], [1.168, 10.289, 13.194], [2.575, 1.441, 14.423], [2.565, 8.388, 14.402], [3.224, 4.92, 14.411], [3.457, 11.478, 14.354], [5.621, 9.297, 16.415], [8.58, 9.186, 16.425], [7.074, 11.468, 16.58], [4.038, 11.47, 16.409], [5.571, 13.639, 16.475], [8.552, 13.73, 16.458], [7.017, 15.894, 16.554], [4.169, 15.864, 16.611], [5.662, 18.068, 16.473], [8.662, 18.031, 16.459], [7.106, 20.188, 16.605], [4.218, 20.21, 16.622], [7.115, 9.848, 18.553], [4.1, 9.866, 18.499], [8.616, 12.045, 18.695], [5.592, 12.04, 18.706], [7.107, 14.212, 18.565], [4.104, 14.228, 18.59], [8.581, 16.427, 18.71], [5.609, 16.44, 18.687], [7.122, 18.597, 18.648], [4.093, 18.599, 18.637], [8.599, 20.827, 18.727], [5.617, 20.822, 18.692], [5.611, 9.312, 20.879], [8.593, 9.312, 20.879], [7.102, 11.501, 20.879], [4.12, 11.501, 20.879], [5.611, 13.69, 20.879], [8.593, 13.69, 20.879], [7.102, 15.879, 20.879], [4.12, 15.879, 20.879], [5.611, 18.068, 20.879], [8.593, 18.068, 20.879], [7.102, 20.257, 20.879], [4.12, 20.257, 20.879], [7.102, 10.042, 23.104], [4.12, 10.042, 23.104], [8.593, 12.231, 23.104], [5.611, 12.231, 23.104], [7.102, 14.42, 23.104], [4.12, 14.42, 23.104], [8.593, 16.608, 23.104], [5.611, 16.608, 23.104], [7.102, 18.797, 23.104], [4.12, 18.797, 23.104], [8.593, 20.986, 23.104], [5.611, 20.986, 23.104]]}, "run_times": ["search of a film's placings with PET-MAD (120 atoms): 75 s on 16 vCPUs (AMD EPYC).", "r²SCAN+rVV10 relaxation of a slab, 5 runs (48 to 120 atoms): 37 to 415 s each on 16 vCPUs (AMD EPYC, Intel Xeon).", "r²SCAN+rVV10 levels of a slab (120 atoms): 81 s on 16 vCPUs (AMD EPYC)."]}